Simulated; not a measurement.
{"formula": "TlUSbO6", "space_group": "Imma", "property": "spin–orbit splittings at the band edges", "method": {"name": "r²SCAN with spin–orbit coupling", "program": "dft", "known_error": "In our tests on 11 semiconductors with no atom heavier than tellurium, r²SCAN's split-off energies were typically 5% under the measured ones (in Carrier and Wei, arXiv:cond-mat/0403409), while its gaps are usually too narrow, and its spin splittings have had only one test against measurement (Sakano et al., arXiv:1205.3005)."}, "notes": ["The bands, and so the gap, were made self-consistent with spin–orbit coupling, with no atom moved.", "The crystal has an inversion, which with time reversal keeps every level twofold, so no band's spins are split.", "Coordinates of k are in the reciprocal axes of the conventional cell.", "The remaining notes are on the crystal's structure and ground state.", "Where empty 5f levels set the gap, that in r²SCAN can be far narrower than a hybrid functional's, and we haven't tested it against measurement.", "With spin–orbit coupling a gap in r²SCAN is usually too narrow, so it needn't be nearer the real one than the gap without."], "structure": {"cell": {"a": 7.35, "b": 7.9, "c": 10.759}, "sites": [["Tl", "4e", 0, 0.25, 0.5582], ["U", "4a", 0, 0, 0], ["Sb", "4c", 0.25, 0.25, 0.25], ["O", "4e", 0, 0.25, 0.3157], ["O", "4e", 0, 0.25, 0.9344], ["O", "16j", 0.1982, 0.0729, 0.1242]], "relaxed_in": "r²SCAN", "starting_structure": "a calculated one from the Alexandria database"}, "values": {"r²SCAN_gap_without_the_coupling_eV": 2.01, "r²SCAN_gap_with_the_coupling_eV": 1.71, "valence_top_at": "zone-boundary point k = (0, 0, 1)", "conduction_bottom_at": "zone-boundary point k = (0.5, 0, 0.5)", "valence_spin_splitting_meV": 0, "valence_spin_splitting_coefficient_α_eV_Å": 0, "conduction_spin_splitting_meV": 0, "conduction_spin_splitting_coefficient_α_eV_Å": 0}, "ground_state": {"method": "r²SCAN", "program": "dft", "energy_above_hull_meV_per_atom": 12, "magnetic_order": "none"}, "notes_on_the_results": {"notes": ["Without the coupling, neither edge is a threefold level that lies clear of the other bands, so no split-off energy is given."]}, "run_times": {"this_property": ["r²SCAN+SOC single point with band energies (18 atoms, 3×3×3 k-mesh, with a search for the band edges over many further k-points): 13 s on 16 vCPUs (Intel Xeon)."]}}